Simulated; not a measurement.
{"material": "amorphous Sn₅₅Mg₂₉In₁₆ oxide", "family": "amorphous oxide semiconductors", "design": {"base": "Sn", "second": "Mg", "second_percent": 29, "third": "In", "third_percent": 16, "fourth": null, "fourth_percent": 0}, "nominal_atomic_percent": {"In": 6.08, "Mg": 11.03, "O": 61.98, "Sn": 20.91}, "method": "The learned potential PET-MAD-S 1.6 cooled 6 melts of about 100 atoms (starting temperature 3300 to 3700 K) at 73 to 82 K/ps, with its pressure corrected to DFT's, to 45% of their starting temperature, and then to 300 K in a few ps. r²SCAN+rVV10 then relaxed each glass's atoms and volume at 0 K. Springs kept the hot anions from pairing. So fast a quench leaves more disorder than a real glass has, and the composition may really crystallise or unmix. VASP then calculated the cells in r²SCAN+rVV10 at one k-point, without spin. A cell counts as relaxed if no force is over 0.15 eV/Å. A learned potential proposes how the ions follow a strain or a field, and directions in which it slides are pinned. That can leave one cell's modulus a fifth too high. The moduli are Voigt's averages, an upper bound. Neighbours are counted within 1.32 times the cation's usual distance to its three nearest anions, and their means are over the cations. The mean bond length averages each kind of bond's median. The formation energy is from the elements' crystals and molecules, whose runs had their own cutoff and k-meshes, with no correction. The electrons' responses are plain r²SCAN's. ε∞ is from our DFT code, by perturbation theory on a 3×3×3 mesh, with the cells as VASP had relaxed them. The ions' part of κ is VASP's, with Born charges from a finite field at one k-point. The spectrum is VASP's, of independent electrons on a 3×3×3 mesh, with the empty bands raised by HSE06's shift. Tauc's line is fitted where α is 30,000 to 200,000 per cm, and no gap is given where it ends well below the cells' lowest transitions. The index is at 633 nm, from our DFT code's ε∞, with that spectrum's dispersion.", "check_against_measurements": {"summary": "Against measurements on dense films and bulk glasses of oxides and oxynitrides, this method's mean error, and its root-mean-square error in a change, were: density 1% low and 5% (45 cases); Young's modulus 18% low and 21% (29 cases); index 1% high and 3% (34 cases); dielectric constant κ 3% low and 37% (76 cases); Tauc gap 13% low and 23% (31 cases, and 1 with no value). Over amorphous materials of all sorts, they were 1% high and 2% for 50 bond lengths, and 1% high and 13% for 53 coordination numbers. No formation energy or thermal conductivity was compared. Those cases had ε∞ from VASP's finite field at one k-point, so the index and κ with our DFT code's ε∞ haven't been compared with measurements.", "properties": {"density": {"bar": "met", "least_change_taken_as_resolved": "12%"}, "Young's modulus": {"bar": "missed, with an error in a change of 21% (23% among films), against a bar of 11% and 64% for predicting no change", "least_change_taken_as_resolved": "26%"}, "refractive index": {"bar": "missed, with an error in a change of 4.1% among films, against a bar of 3.5% and 19% for predicting no change", "least_change_taken_as_resolved": "7%"}, "dielectric constant κ": {"bar": "missed, with an error in a change of 37% (45% among films), against a bar of 15% and 90% for predicting no change", "least_change_taken_as_resolved": "57%"}, "mean bond length": {"bar": "missed, with an error in a change of 2.7% among films, against a bar of 2% and 22% for predicting no change", "least_change_taken_as_resolved": "4%"}, "mean coordination number": {"bar": "missed, with an error in a change of 13% (15% among films), against a bar of 10% and 69% for predicting no change", "least_change_taken_as_resolved": "17%"}}}, "density_g_per_cm3": {"mean": 5.899, "standard_error": 0.025, "cells": 6}, "youngs_modulus_gpa": {"mean": 125.765, "standard_error": 4.606, "cells": 6}, "refractive_index": {"mean": 2.034, "standard_error": 0.008, "cells": 4}, "static_dielectric_constant": {"mean": 13.606, "standard_error": 0.236, "cells": 4}, "tauc_gap_ev": {"mean": 2.623, "standard_error": 0.076, "cells": 4}, "mean_coordination": {"mean": 5.539, "standard_error": 0.039, "cells": 6}, "mean_bond_length_angstrom": {"mean": 2.073, "standard_error": 0.003, "cells": 6}, "formation_energy_ev_per_atom": {"mean": -2.024, "standard_error": 0.007, "cells": 6}, "reuss_lower_bound_on_youngs_modulus_gpa": 110.563, "neighbours": {"In": {"O": {"number": 5.667, "median_distance_angstrom": 2.16}}, "Mg": {"O": {"number": 5.197, "median_distance_angstrom": 2.051}}, "O": {"In": {"number": 0.548, "median_distance_angstrom": 2.16}, "Mg": {"number": 0.922, "median_distance_angstrom": 2.051}, "Sn": {"number": 1.925, "median_distance_angstrom": 2.059}}, "Sn": {"O": {"number": 5.683, "median_distance_angstrom": 2.059}}}, "spectrum": {"note": "Near and below the gap it includes the defect states that so fast a quench leaves.", "photon_energy_ev": [1.6, 2.1, 2.6, 3.1, 3.6, 4.1, 4.6, 5.1, 5.6], "epsilon_2": [0.0, 0.0, 0.029, 0.127, 0.372, 0.715, 1.068, 1.288, 1.56]}, "notes_on_the_results": {"remarks": ["HSE06's highest filled and lowest empty levels at Γ, which may be a defect's, lie 2.48, 2.69, 2.37, 2.63 eV apart in the cells. It puts the six levels on each side of the gap 1.12 eV further apart, on average, than r²SCAN does.", "Tauc's line is fitted to the cells' mean r²SCAN spectrum of independent electrons, raised by that much, where α is 30,000 to 200,000 cm⁻¹. α first reaches 10,000 cm⁻¹ at 3.15 eV and 100,000 cm⁻¹ at 4.45 eV.", "The cells' own indices are 2.058, 2.024, 2.035, 2.020, and those cells' mean density is 5.878 g/cm³."]}, "run_times": ["r²SCAN response to a field in our DFT code, 4 runs (100 atoms): 30 to 34 s each on one H100."]}